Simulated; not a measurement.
{"formula": "MgCdZn2S4", "space_group": "I-42m", "property": "surface energy and band edges", "of": {"face": "(0 0 1)", "termination": "half a plane of Zn, with 2 S at 1.30 Å beneath it as cut"}, "method": {"name": "r²SCAN on a slab, with HSE06 for the band edges that are marked so", "program": "dft", "known_error": "In our tests on ten faces, ionisation energies were on average 0.4 eV off in HSE06 and 0.8 in r²SCAN, and up to 1.1 and 1.7 too low (MgO), and seven faces' affinities 0.3 and 0.4 eV off on average, and up to 0.9 and 1.2; the surface energy is untested."}, "notes": ["The cut leaves half of one plane on each side, and a face that ends in a whole plane can have very different values.", "The cut breaks 13.0 Zn–S (2.35 Å) bonds per nm², for the two new faces together.", "The slab is bare and stoichiometric. A learned potential (PET-OMat) chose its cut and starting positions, from which r²SCAN relaxed it, with its middle held. A reconstruction may have been missed.", "The remaining notes are on the crystal's structure and ground state.", "The gap in r²SCAN is typically 20 to 30% too narrow, by our tests."], "caution": "Some of these results are doubtful; see the notes after them.", "structure": {"cell": {"a": 5.55, "c": 11.262}, "sites": [["Mg", "2a", 0, 0, 0], ["Cd", "2b", 0, 0, 0.5], ["Zn", "4d", 0, 0.5, 0.25], ["S", "8i", 0.2425, 0.2425, 0.1347]], "relaxed_in": "r²SCAN", "starting_structure": "a calculated one from the Alexandria database", "slab": {"atoms": 32, "thickness_A": 22.5, "surface_cell": {"a": 5.55, "b": 5.55, "gamma": 90.0}}}, "values": {"surface_energy_J_per_m2": 0.7, "ionisation_energy_eV": 6.19, "electron_affinity_eV": 3.57, "ionisation_energy_hse06_eV": 6.57, "electron_affinity_hse06_eV": 3.36, "gap_at_face_eV": 2.61, "tensile_surface_stress_averaged_over_directions_N_per_m": -0.5, "outer_atoms_move_out_from_slab_middle_A": {"Zn": -1.06}}, "ground_state": {"method": "r²SCAN", "program": "dft", "energy_above_hull_meV_per_atom": 25, "magnetic_order": "none"}, "notes_on_the_results": {"notes": ["Relaxing moves Zn atoms by up to 1.1 Å, so the values are of a face that has rearranged, and may no longer end as it was cut."]}, "run_times": {"this_property": ["The learned potential PET-OMat, first guess at the structure, which DFT may not use (8 atoms): 12 s on 4 vCPUs (Intel Xeon).", "The learned potential PET-OMat, screening and relaxations of candidate slabs, 3 runs (at most 128 atoms): from 37 s (1 face) to 4.0 min (13 faces) on 16 vCPUs, summing to 5.5 min.", "r²SCAN relaxation in a fixed cell, 5 runs (cell with vacuum): from 14 s (32 atoms, 9 k-points, 2 steps) to 83 s (72 atoms, 6 k-points, 5 steps) on 16 vCPUs (AMD EPYC), summing to 2.8 min.", "r²SCAN relaxation in a fixed cell (24 atoms, 9 k-points, cell with vacuum, 4 steps): 24 s on 4 vCPUs (Intel Xeon 6975P-C).", "r²SCAN single point, 10 runs: from 5 s (8 atoms, 63 k-points) to 83 s (32 atoms, 16 k-points, cell with vacuum) on 4 vCPUs, summing to 5.8 min.", "r²SCAN single point, 3 runs (cell with vacuum): from 15 s (40 atoms, 9 k-points) to 53 s (72 atoms, 8 k-points) on 16 vCPUs (AMD EPYC), summing to 91 s.", "r²SCAN single point with band energies, 3 runs (cell with vacuum): from 37 s (40 atoms, 9 k-points, bands at 13 k-points) to 2.1 min (72 atoms, 8 k-points, bands at 18 k-points) on 16 vCPUs (AMD EPYC), summing to 3.3 min.", "r²SCAN single point with band energies (8 atoms, 75 k-points, bands at 1 k-point): 7 s on 4 vCPUs (AMD EPYC).", "HSE06 single point (8 atoms, 75 k-points): 16 s on 16 vCPUs (AMD EPYC).", "HSE06 single point, 3 runs (cell with vacuum): from 2.6 min (24 atoms, 9 k-points) to 24 min (48 atoms, 3 k-points) on 16 vCPUs (AMD EPYC), summing to 29 min.", "Together these used 12 vCPU-hours.", "These runs were for 3 cuts of its faces together."]}}